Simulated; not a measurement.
{"title": "Infrared bands before and after a step. Later ligand exchange, on amorphous SiO₂ with 4.1 OH per nm²: first HfCl₄ binds at O–H and loses Cl as HCl; and in this step the grafted group loses Cl as HCl to another O–H", "sort": "later ligand exchange", "process": "Steps of this sort occur in a precursor's half-cycle of atomic layer deposition. These molecules and this surface are one of many combinations that were calculated for comparison, and need not be a working process.", "equation": "O–H* + O–HfCl₃* → (O)₂HfCl₂* + HCl", "notation": "A star marks what is bound to the surface. The atoms before a grafted atom count the surface's hydrogens that its ligands have taken, and it may be bonded to more.", "surface": "amorphous SiO₂ with 4.1 OH per nm², carrying the product of O–H* + HfCl₄ → O–HfCl₃* + HCl. Its Hf atom is bonded to one O and one OH of the face's own", "molecules": ["HfCl₄, hafnium tetrachloride", "HCl, hydrogen chloride"], "series": [{"series": "on several surfaces: first HfCl₄ binds at X–H and loses Cl as HCl; and in this step the grafted group loses Cl as HCl to another X–H", "what_changes": "the surface", "here": "amorphous SiO₂ with 4.1 OH per nm²"}, {"series": "on amorphous SiO₂ with 4.1 OH per nm²: first MCl₄ binds at O–H and loses Cl as HCl; and in this step the grafted group loses Cl as HCl to another O–H", "what_changes": "the central atom M", "here": "Hf"}, {"series": "on amorphous SiO₂ with 4.1 OH per nm²: first HfL₄ binds at O–H and loses L as HL; and in this step the grafted group loses L as HL to another O–H", "what_changes": "the ligand L", "here": "Cl"}, {"series": "on amorphous SiO₂ with 4.1 OH per nm²: HfCl₄ loses one Cl after another, the first as it arrives from the gas", "what_changes": "the number of ligands already lost", "here": 1}], "method": {"structures": "The slab was cut from a glass that the learned potential PET-MAD-S 1.6 quenched from the melt, and that r²SCAN+rVV10 relaxed to zero stress. Its lower part is held, and the cut bonds there are capped with H or OH. That potential chose which silanols to condense, and annealed the top, and r²SCAN+rVV10 then chose among several forms. This is one patch of 1.5 nm² of one glass, whose sites differ from each other and from other patches'. It has strained small rings, and hollows about 5 Å deep. The first exchange was kept to silanols with another Si's within 3.2 Å, so that a second is in reach. A learned potential (or in a few steps a rule) proposed the step's product, and r²SCAN+rVV10 in our DFT code relaxed it and the surface before the step. Lower forms may exist. The periodic cell is 12.05 by 12.04 Å at 91°, with about 10 Å of vacuum along z. For this record each method relaxed all but the 34 held atoms again, in that same cell, by our quasi-Newton optimiser on VASP's forces, to 0.015 eV/Å unless a doubt says otherwise.", "dft": "Plane-wave PAW DFT in VASP 6.6.1, with a cutoff of 520 eV, the Γ point alone, Gaussian smearing of 0.01 eV, a dipole correction, and no spin unless a note says so. A value is r²SCAN+rVV10's unless it names another method.", "vibrations": "Each method's force constants are from central differences of its forces, at ±0.03 Å, or ±0.015 Å for an H on C, N, O, F or another H. Only the atoms whose positions are listed move: the added and the reacting groups, some other groups whose bond to H the step stretches, shortens or turns, and some of the atoms that hold them. The others are held in place, and atoms that a translation of the slab relates share their constants.", "bands": "A band gathers nearby modes with one assignment, and gives their summed intensity and their mean wavenumber, weighted by the intensities of r²SCAN+rVV10's modes. Another method's modes, and those with every moving H replaced by D, are matched by overlap, and left out where that is poor. Modes under 300 cm⁻¹ aren't given, nor the slab's own, nor most that are dark because like groups move out of phase. A band's coupling is the kinetic energy that the held neighbours would have as free masses, as a share of its own. It's stated from 4%, where the band is less sure, and the band is left out from 8%, or from 30% for a ligand's own motion. Some that are given still lie among the slab's own phonons, and would mix with them.", "assignments": "Our code makes the assignments, by each bond's share of the potential energy and the bends' kinetic energies. Shares are rough for bends, and for bonds in a ring or a bridge, so a name with a share under half is unsure too. “On” lists a group's bonded neighbours, and a dash says nothing of a bond's order. Symmetric and antisymmetric compare a bridge's bonds to like atoms, and otherwise the like bonds of the atom that is named first. A skeletal bend changes the directions of the named atom's bonds to heavy atoms. Its share is scaled down above 1100 cm⁻¹, where such motion is mostly recoil. A group is called hydrogen-bonded if its H points towards a C, N, O or F within 2.2 Å, and weakly so within 2.6 Å. Those limits are 2.3 and 2.9 Å for a heavier chalcogen or halogen, and 1.8 and 2.05 Å for a hydride. A force constant is the Cartesian one between the bond's two atoms, along the bond, and not a valence one.", "intensities": "An intensity is the usual double-harmonic one, per mole of cells, for only the named directions of the field. The normal one is from the slope of the whole cell's dipole, so it includes the slab's screening, and is that for a field in the vacuum. That slope is found from the forces in fields of ±0.1 V/Å in PBEsol, and otherwise from the displacements. The in-plane one sums both directions, from PBEsol's Born charges by perturbation theory, with no dipole correction. These are rough on so few k-points, and what their sum misses zero by is taken off the slab's own heavy atoms. ", "anharmonicity": "“With anharmonicity” is an estimate for stretches of H, which takes each bond as a Morse oscillator whose exponent is from DFT's forces at ±0.06 Å, with one exponent for all of a carbon's H. It's rough for hydrogen-bonded groups."}, "known_errors": ["Against 27 measured bands of groups on oxides and nitrides, mostly as powders or films, r²SCAN+rVV10's wavenumbers (with anharmonicity for stretches of H, and otherwise harmonic) are a median 1.5% off, or 27 cm⁻¹, with 11 too high. 25 are within 6%, and the worst is 9% off. Of 24 differences of 20 cm⁻¹ or more between like bands, 19 have the right sign, and their median error is 60%. 2 more measured bands couldn't be matched with a calculated one. 1 hadn't finished, and couldn't turn the verdict. That missed our marks, which were a median of 2.5%, nine in ten within 6%, four signs in five, and differences to 50%.", "Intensities weren't checked on surfaces. In 21 measured bands of 8 small gases, r²SCAN+rVV10's are a median 18% off, and lie between 0.7 and 1.6 times the measured ones, which are themselves unsure by 10 to 20%.", "On 10 structures, letting one more shell of atoms move moved the bands above 1200 cm⁻¹ by a median of under 0.1% (at most 0.9%), and moved or split the lower ones by a median 0.7% (at most 7.4%). The former's intensities of over 10 km/mol changed by a median of under 1% (at most 87%).", "On 10 structures, a cutoff of 800 eV with finer grids (or on a metal a finer k-mesh and semicore shells) moved the bands above 1200 cm⁻¹ by a median 0.4% (at most 0.9%), and moved or split the lower ones by a median 0.2% (at most 2.1%). The former's intensities of over 10 km/mol changed by a median 3% (at most 25%).", "Wavenumbers are unscaled, and are for this one structure at rest, with its periodic images moving in phase. Overtones, Fermi resonances, line widths, temperature, other conformers and sites, and coupling to groups that are held are all left out."], "before_the_step": {"moving_atoms": "HfSi₄H₄O₅Cl₃", "modes_given": "15 of 51", "bands": [{"assignment": "O–H stretch of weakly hydrogen-bonded OH on Si", "at": "O92 O99", "modes": 2, "harmonic_per_cm": {"r²SCAN+rVV10": 3728, "rev-vdW-DF2": 3594, "PBEsol": 3536}, "range_per_cm": [3719, 3750], "by_field_per_cm": {"normal": 3733, "in_plane": 3726}, "with_anharmonicity_per_cm": 3528, "harmonic_with_D_per_cm": 2715, "bond_Å": {"r²SCAN+rVV10": 0.965, "rev-vdW-DF2": 0.976, "PBEsol": 0.981}, "force_constant_eV_per_Å2": 47.8, "hydrogen_bond": "2.49 Å from H to Cl"}, {"assignment": "O–H stretch of hydrogen-bonded OH on Si", "at": "O94", "modes": 1, "harmonic_per_cm": {"r²SCAN+rVV10": 3529, "rev-vdW-DF2": 3367, "PBEsol": 3316}, "with_anharmonicity_per_cm": 3293, "harmonic_with_D_per_cm": 2575, "bond_Å": {"r²SCAN+rVV10": 0.975, "rev-vdW-DF2": 0.988, "PBEsol": 0.992}, "force_constant_eV_per_Å2": 43.5, "hydrogen_bond": "1.84 Å from H to O"}, {"assignment": "O–H stretch of hydrogen-bonded OH on Hf and Si", "at": "O96", "modes": 1, "harmonic_per_cm": {"r²SCAN+rVV10": 3461, "rev-vdW-DF2": 3305, "PBEsol": 3282}, "with_anharmonicity_per_cm": 3235, "harmonic_with_D_per_cm": 2520, "bond_Å": {"r²SCAN+rVV10": 0.981, "rev-vdW-DF2": 0.993, "PBEsol": 0.996}, "force_constant_eV_per_Å2": 40.8, "hydrogen_bond": "1.99 Å from H to O"}, {"assignment": "bend of OH on Hf and Si", "at": "O96", "modes": 1, "harmonic_per_cm": {"r²SCAN+rVV10": 1212, "rev-vdW-DF2": 1188, "PBEsol": 1156}, "harmonic_with_D_per_cm": 930}, {"assignment": "Si–O stretch of O on Hf and Si", "at": "O97", "share_percent": 61, "modes": 1, "harmonic_per_cm": {"r²SCAN+rVV10": 1080, "rev-vdW-DF2": 1049, "PBEsol": 1056}, "harmonic_with_D_per_cm": 1082, "in_plane_intensity_km_per_mol": {"PBEsol": 510}, "bond_Å": {"r²SCAN+rVV10": 1.589, "rev-vdW-DF2": 1.599, "PBEsol": 1.599}, "force_constant_eV_per_Å2": 29.4}, {"assignment": "Si–O stretch of OH on Si", "at": "O94", "share_percent": 70, "modes": 1, "harmonic_per_cm": {"r²SCAN+rVV10": 1052, "rev-vdW-DF2": 1030, "PBEsol": 1039}, "harmonic_with_D_per_cm": 1019, "normal_intensity_km_per_mol": {"r²SCAN+rVV10": 6.3, "rev-vdW-DF2": 10, "PBEsol": 11}, "in_plane_intensity_km_per_mol": {"PBEsol": 210}, "bond_Å": {"r²SCAN+rVV10": 1.59, "rev-vdW-DF2": 1.603, "PBEsol": 1.598}, "force_constant_eV_per_Å2": 32.8}, {"assignment": "Si–O stretch of OH on Si", "at": "O92 O99", "mixed_with": "motion of the slab's own bonds (15%)", "modes": 2, "harmonic_per_cm": {"r²SCAN+rVV10": 975, "rev-vdW-DF2": 947, "PBEsol": 961}, "range_per_cm": [972, 1001], "by_field_per_cm": {"normal": 986, "in_plane": 972}, "harmonic_with_D_per_cm": 958, "normal_intensity_km_per_mol": {"r²SCAN+rVV10": 58, "rev-vdW-DF2": 54, "PBEsol": 50}, "in_plane_intensity_km_per_mol": {"PBEsol": 170}, "bond_Å": {"r²SCAN+rVV10": 1.61, "rev-vdW-DF2": 1.623, "PBEsol": 1.617}, "force_constant_eV_per_Å2": 29.6}, {"assignment": "bend of OH on Si", "at": "O94", "share_percent": 63, "mixed_with": "Si–O stretch of OH on Si (20%)", "modes": 1, "harmonic_per_cm": {"r²SCAN+rVV10": 929, "rev-vdW-DF2": 927, "PBEsol": 928}}, {"assignment": "bend of OH on Si", "at": "O92 O99", "share_percent": 67, "modes": 2, "harmonic_per_cm": {"r²SCAN+rVV10": 872, "rev-vdW-DF2": 855, "PBEsol": 871}, "range_per_cm": [871, 878]}, {"assignment": "Si–O stretch of OH on Hf and Si", "at": "O96", "share_percent": 76, "modes": 1, "harmonic_per_cm": {"r²SCAN+rVV10": 846, "rev-vdW-DF2": 821, "PBEsol": 820}, "normal_intensity_km_per_mol": {"r²SCAN+rVV10": 12, "rev-vdW-DF2": 15, "PBEsol": 16}, "in_plane_intensity_km_per_mol": {"PBEsol": 180}, "bond_Å": {"r²SCAN+rVV10": 1.675, "rev-vdW-DF2": 1.687, "PBEsol": 1.688}, "force_constant_eV_per_Å2": 18.6}, {"assignment": "Hf–Cl stretch of Cl on Hf", "at": "Cl102", "share_percent": 58, "mixed_with": "torsion of OH on Si (31%)", "coupling_percent": 10, "modes": 1, "harmonic_per_cm": {"r²SCAN+rVV10": 393, "rev-vdW-DF2": 383, "PBEsol": 392}, "bond_Å": {"r²SCAN+rVV10": 2.305, "rev-vdW-DF2": 2.312, "PBEsol": 2.298}, "force_constant_eV_per_Å2": 16.0}, {"assignment": "antisymmetric Hf–Cl stretch of Cl on Hf", "at": "Cl103", "coupling_percent": 14, "modes": 1, "harmonic_per_cm": {"r²SCAN+rVV10": 328, "rev-vdW-DF2": 322, "PBEsol": 324}, "harmonic_with_D_per_cm": 323, "in_plane_intensity_km_per_mol": {"PBEsol": 35}, "bond_Å": {"r²SCAN+rVV10": 2.39, "rev-vdW-DF2": 2.396, "PBEsol": 2.386}, "force_constant_eV_per_Å2": 9.9}], "strongest_left_out_for_their_coupling": ["torsion of OH on Si", "Hf–Cl stretch of Cl on Hf", "Hf–O stretch of OH on Hf and Si", "skeletal bend at Hf on three Cl and two O"]}, "after_the_step": {"moving_atoms": "HfSi₄H₃O₅Cl₂", "modes_given": "11 of 45", "bands": [{"assignment": "O–H stretch of OH on Si", "at": "O92 O99", "modes": 2, "harmonic_per_cm": {"r²SCAN+rVV10": 3831, "rev-vdW-DF2": 3698, "PBEsol": 3732}, "with_anharmonicity_per_cm": 3645, "harmonic_with_D_per_cm": 2790, "bond_Å": {"r²SCAN+rVV10": 0.961, "rev-vdW-DF2": 0.972, "PBEsol": 0.971}, "force_constant_eV_per_Å2": 50.4}, {"assignment": "O–H stretch of hydrogen-bonded OH on Si", "at": "O94", "modes": 1, "harmonic_per_cm": {"r²SCAN+rVV10": 3565, "rev-vdW-DF2": 3404, "PBEsol": 3345}, "with_anharmonicity_per_cm": 3337, "harmonic_with_D_per_cm": 2600, "normal_intensity_km_per_mol": {"r²SCAN+rVV10": 0.8, "rev-vdW-DF2": 0.7, "PBEsol": 1.6}, "bond_Å": {"r²SCAN+rVV10": 0.972, "rev-vdW-DF2": 0.985, "PBEsol": 0.989}, "force_constant_eV_per_Å2": 44.0, "hydrogen_bond": "1.80 Å from H to O"}, {"assignment": "Si–O stretch of O on Hf and Si", "at": "O96 O97", "share_percent": 55, "mixed_with": "symmetric Hf–O stretch of O on Hf and Si (24%)", "modes": 1, "harmonic_per_cm": {"r²SCAN+rVV10": 1076, "rev-vdW-DF2": 1041, "PBEsol": 1063}, "harmonic_with_D_per_cm": 1075, "bond_Å": {"r²SCAN+rVV10": 1.617, "rev-vdW-DF2": 1.63, "PBEsol": 1.627}, "force_constant_eV_per_Å2": 24.6}, {"assignment": "Si–O stretch of OH on Si", "at": "O94", "share_percent": 44, "mixed_with": "Si–O stretch of O on Hf and Si (20%)", "modes": 1, "harmonic_per_cm": {"r²SCAN+rVV10": 1024, "rev-vdW-DF2": 1001, "PBEsol": 1014}, "bond_Å": {"r²SCAN+rVV10": 1.606, "rev-vdW-DF2": 1.617, "PBEsol": 1.608}, "force_constant_eV_per_Å2": 29.6}, {"assignment": "Si–O stretch of O on Hf and Si", "at": "O96 O97", "share_percent": 44, "mixed_with": "Si–O stretch of OH on Si (25%); antisymmetric Hf–O stretch of O on Hf and Si (17%)", "modes": 1, "harmonic_per_cm": {"r²SCAN+rVV10": 987, "rev-vdW-DF2": 954, "PBEsol": 966}, "normal_intensity_km_per_mol": {"r²SCAN+rVV10": 2.0, "rev-vdW-DF2": 3.4, "PBEsol": 3.8}, "bond_Å": {"r²SCAN+rVV10": 1.615, "rev-vdW-DF2": 1.628, "PBEsol": 1.625}, "force_constant_eV_per_Å2": 24.9}, {"assignment": "Si–O stretch of OH on Si", "at": "O92 O99", "share_percent": 70, "mixed_with": "motion of the slab's own bonds (16%)", "modes": 2, "harmonic_per_cm": {"r²SCAN+rVV10": 961, "rev-vdW-DF2": 931, "PBEsol": 940}, "range_per_cm": [952, 977], "by_field_per_cm": {"normal": 977, "in_plane": 960}, "harmonic_with_D_per_cm": 939, "bond_Å": {"r²SCAN+rVV10": 1.618, "rev-vdW-DF2": 1.632, "PBEsol": 1.627}, "force_constant_eV_per_Å2": 28.6}, {"assignment": "bend of OH on Si", "at": "O92 O94 O99", "share_percent": 63, "mixed_with": "Si–O stretch of OH on Si (21%)", "coupling_percent": 6, "modes": 3, "harmonic_per_cm": {"r²SCAN+rVV10": 882, "rev-vdW-DF2": 866, "PBEsol": 852}, "range_per_cm": [856, 898], "by_field_per_cm": {"normal": 867, "in_plane": 883}}], "strongest_left_out_for_their_coupling": ["torsion of OH on Si", "Hf–Cl stretch of Cl on Hf", "Hf–O stretch of O on Hf and Si", "skeletal bend at Hf on two Cl and two O", "symmetric Hf–Cl stretch of Cl on Hf"]}, "difference_spectrum": {"about": "r²SCAN+rVV10's harmonic spectrum of the moving groups alone, after the step less before, for a field along the normal, with Gaussian lines 20 cm⁻¹ wide at half height. These are its largest peaks above 1150 cm⁻¹ that come from the bands given, each as the km/mol of one line of the same height. A band that only shifts makes a loss beside a gain, though one of the two can be too low or too weak to be listed. Gases aren't included. Nor are any groups that were held, whose intensities can change by as much or more, as an adsorbate screens or turns them.", "peaks": [{"per_cm": 3831, "mostly": "O–H stretch of OH on Si"}, {"per_cm": 3750, "mostly": "O–H stretch of weakly hydrogen-bonded OH on Si"}, {"per_cm": 3719, "mostly": "O–H stretch of weakly hydrogen-bonded OH on Si"}, {"per_cm": 3529, "mostly": "O–H stretch of hydrogen-bonded OH on Si"}, {"per_cm": 3461, "mostly": "O–H stretch of hydrogen-bonded OH on Hf and Si"}, {"per_cm": 1212, "mostly": "bend of OH on Hf and Si"}], "held_groups": "By PBEsol's forces in fields of ±0.1 V/Å, and with each bond as a local mode, the held bonds' stretches' summed normal intensity goes from 0 to 0 km/mol for 1 O–H."}, "run_times": ["r²SCAN+rVV10 relaxation in VASP, after a rough warm-up in PBEsol, 2 runs (102 to 104 atoms): 742 to 2,098 s each on 32 vCPUs (AMD EPYC).", "r²SCAN+rVV10 force constants and dipole derivatives by finite differences in VASP, after a rough warm-up in PBEsol, 14 runs (102 to 104 atoms): 938 to 5,854 s each on 32 vCPUs (AMD EPYC).", "rev-vdW-DF2 relaxation in VASP, after a rough warm-up in PBEsol, 2 runs (102 to 104 atoms): 1,468 to 2,915 s each on 16 vCPUs (AMD EPYC).", "rev-vdW-DF2 force constants and dipole derivatives by finite differences in VASP, after a rough warm-up in PBEsol, 12 runs (102 to 104 atoms): 1,175 to 6,799 s each on 16 vCPUs (AMD EPYC, Intel Xeon).", "PBEsol relaxation in VASP, after a rough warm-up in PBEsol, 2 runs (102 to 104 atoms): 823 to 1,740 s each on 16 vCPUs (AMD EPYC).", "PBEsol force constants and dipole derivatives by finite differences in VASP, after a rough warm-up in PBEsol, 12 runs (102 to 104 atoms): 552 to 4,561 s each on 16 vCPUs (AMD EPYC, Intel Xeon).", "PBEsol Born charges by perturbation theory in VASP, after a rough warm-up in PBEsol, 2 runs (102 to 104 atoms): 2,790 to 3,054 s each on 16 vCPUs (AMD EPYC).", "PBEsol forces in two fields along the normal in VASP, after a rough warm-up in PBEsol, 2 runs (102 to 104 atoms): 286 to 304 s each on 16 vCPUs (AMD EPYC, Intel Xeon)."]}